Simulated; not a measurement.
{"formula": "La5Ge3P", "space_group": "P6_3/mcm", "property": "optical response and colour of a metal", "method": {"name": "r²SCAN", "program": "dft", "known_error": "In our tests on 21 metals, its reflectance near 633 nm missed the measured one by 4 percentage points in the median, but by 19 to 28 in copper, TiN and AuAl₂, and in an earlier test by 38 in VN."}, "notes": ["The spectrum is that of independent particles, without local fields or spin–orbit coupling. The free electrons' damping isn't calculated, but taken as 0.1 eV. The transitions between bands are smeared by 0.1 eV, and their lifetimes, which would smooth peaks and dips, are left out.", "A reflectance is a flat surface's at normal incidence, and the colour is that of its mirror reflection in daylight. They and ε are means over polarisations. The film is free-standing and has that mean ε, and the sunlight is AM1.5G. The sphere is far smaller than the wavelength, and a value for a range is a mean over photon energy. The dip is the lowest clear local minimum from 390 to 750 nm, and its place is only rough.", "r²SCAN misplaces the f levels of La, so the transitions from or to them are unreliable."], "caution": "Some of these results are doubtful; see the notes after them.", "structure": {"cell": {"a": 9.125, "c": 7.308}, "sites": [["La", "4d", "1/3", "2/3", 0], ["La", "6g", 0.2453, 0, 0.25], ["Ge", "6g", 0.5967, 0, 0.25], ["P", "2b", 0, 0, 0]], "relaxed_in": "r²SCAN", "starting_structure": "a guess, made by putting other elements into another crystal's structure, and relaxing or resizing it with learned potentials"}, "values": {"unscreened_plasma_energy_of_free_electrons_eV": null, "polarisation_of_plasmon_and_onset": "none, as they are those of the mean ε", "lowest_plasmon_eV": null, "interband_onset_eV": null, "reflectance_percent": {"450 nm": 44, "550 nm": 46, "633 nm": 44, "650 nm": 43}, "permittivity_at_633_nm": {"ε1": 11, "ε2": 15}, "dip_in_reflectance": {"wavelength_nm": 740, "reflectance_percent": 40}, "interband_ε2": {"0.5 eV": 21, "0.75 eV": 25, "1 eV": 27, "1.25 eV": 21, "1.5 eV": 14, "2 eV": 15, "3 eV": 13, "5 eV": 9.7}, "colour_CIELAB": {"L*": 73, "a*": -2, "b*": 2, "C*": 3}, "sunlight_absorbed_by_an_opaque_piece_percent": 54, "daylight_through_a_10_nm_film_percent": 27, "width_of_hyperbolic_range_eV": 0.0, "absorption_of_a_small_sphere_in_water_um2_per_um3": {"400 to 700 nm": 13, "700 to 1350 nm": 5.6}, "mean_interband_ε2_from_800_to_2500_nm": 22}, "ground_state": {"method": "r²SCAN", "program": "dft", "energy_above_hull_meV_per_atom": 91, "magnetic_order": "none"}, "notes_on_the_results": {"notes": ["In this method it is a semimetal, whose few free carriers depend on how the Fermi level is smeared. Their plasma energy comes out about 0.6 eV (0.5 across c and 0.7 along c), which is too rough to count as a value, and the plasmon gets none either.", "Up to 8 eV, the mean ε₂ of the transitions between bands has local peaks of 27 at 1.0 eV, 17 at 2.2 eV and 12 at 4.7 eV. It is already over 1 at 0.3 eV, the lowest energy that is looked at, so no onset is given.", "The absorption of a small sphere of it in water has no strong, clear peak between 0.5 and 5 eV, but rises to 58 μm² per μm³ by 5 eV. The sphere's plasmon needs ε₁ near −3.5 and a small ε₂.", "From 4.26 eV to 4.74 eV, ε₁ is negative for one polarisation and positive for another, and that is the widest of several such stretches. But to count as hyperbolic it has to be larger in size than ε₂ in both, and no such range is 0.05 eV wide. Within that stretch it comes nearest at 4.55 eV, where ε is 2.8 + 13i across c and −2.1 + 10i along c.", "The remaining notes are on the crystal's structure and ground state.", "The ground state's bands, in r²SCAN, touch or overlap only slightly, and that functional can close a real gap."]}, "run_times": {"this_property": ["r²SCAN single point with independent-particle optics (18 atoms, 150 k-points, 364 bands, k·p interpolation between the k-points): 4.7 min on 4 vCPUs (Intel Xeon)."]}}